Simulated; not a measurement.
{"formula": "Na2MgSn2Se6", "space_group": "C2/m", "property": "spin–orbit splittings at the band edges", "method": {"name": "r²SCAN with spin–orbit coupling", "program": "dft", "known_error": "In our tests on 11 semiconductors with no atom heavier than tellurium, r²SCAN's split-off energies were typically 5% under the measured ones (in Carrier and Wei, arXiv:cond-mat/0403409), while its gaps are usually too narrow, and its spin splittings have had only one test against measurement (Sakano et al., arXiv:1205.3005)."}, "notes": ["The bands, and so the gap, were made self-consistent with spin–orbit coupling, with no atom moved.", "The crystal has an inversion, which with time reversal keeps every level twofold, so no band's spins are split.", "Coordinates of k are in the reciprocal axes of the conventional cell.", "The remaining notes are on the crystal's structure and ground state.", "The gap in r²SCAN+rVV10 is typically 20 to 30% too narrow, by our tests."], "values": {"r²SCAN_gap_without_the_coupling_eV": 1.23, "r²SCAN_gap_with_the_coupling_eV": 1.22, "valence_top_at": "near k = (0.12, 0.37, −0.29)", "conduction_bottom_at": "zone-boundary point k = (0.5, 0.5, −0.5)", "valence_spin_splitting_meV": 0, "valence_spin_splitting_coefficient_α_eV_Å": 0, "conduction_spin_splitting_meV": 0, "conduction_spin_splitting_coefficient_α_eV_Å": 0}, "structure": {"cell": {"a": 6.74, "b": 11.65, "c": 7.379, "beta": 108.16}, "sites": [["Na", "4g", 0, 0.1653, 0], ["Mg", "2c", 0, 0, 0.5], ["Sn", "4h", 0, 0.3309, 0.5], ["Se", "4i", 0.266, 0, 0.2854], ["Se", "8j", 0.2428, 0.1699, 0.7209]], "relaxed_in": "r²SCAN+rVV10", "starting_structure": "a guess, made by putting other elements into another crystal's structure, and relaxing or resizing it with learned potentials"}, "ground_state": {"method": "r²SCAN+rVV10", "program": "dft", "energy_above_hull_meV_per_atom": 4, "magnetic_order": "none"}, "notes_on_the_results": {"notes": ["Without the coupling, neither edge is a threefold level that lies clear of the other bands, so no split-off energy is given."]}, "run_times": {"this_property": ["r²SCAN single point, 2 runs (11 atoms): 11 s (32 k-points) and 29 s (180 k-points) on 4 vCPUs (Intel Xeon).", "r²SCAN single point with band energies (11 atoms, 32 k-points, bands at 85 k-points): 9 s on 16 vCPUs (AMD EPYC).", "r²SCAN single point with band energies, 2 runs (11 atoms, 32 k-points): 14 s (bands at 15 k-points) and 20 s (bands at 39 k-points) on 4 vCPUs (Intel Xeon).", "r²SCAN+SOC single point with band energies (11 atoms, 32 k-points, with a search for the band edges over many further k-points): 16 s on 16 vCPUs (AMD EPYC).", "Together these used 12 vCPU-minutes."]}}